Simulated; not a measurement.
{"formula": "Si5O(PO4)6", "space_group": "R-3", "property": "point defect", "of": {"defect": "Mn on Si's site", "site": ["Si", "6c", 0, 0, 0.4342]}, "method": {"name": "r²SCAN supercell at one k-point, searched from several starting structures in PBEsol, relaxed in VASP, given its energies by single points in our DFT code, corrected for its size, and set against HSE06's band edges", "program": "VASP 6.6.1 for the supercells' structures, with our DFT code for their energies, our DFT code for the band edges and the permittivity, and pydefect 0.10.1 for the correction", "known_error": "Twenty-nine levels of Ti to Cu, nearly all in tetrahedral semiconductors, were 0.2 eV from measured ones on average, but both in gaps of over 3.5 eV were 0.8 too high; formation energies were 0.5 eV off for Schottky and Frenkel pairs, nearly all in halides, and a like calculation of neutral oxygen vacancies was 0.8 eV off. All those tests but the oxygen vacancies' had VASP's energies for the supercells, and not our DFT code's. The cells weren't relaxed again in our DFT code, which would usually change the energies only slightly. A capture's relaxation and emission peak are more sensitive to that."}, "notes": ["Charges from +3 to −3 were calculated, in a supercell of 108 atoms whose images lie 9.3 Å apart. There, at one mean-value k-point, away from Γ, VASP relaxed 46 defect structures with PBEsol, and then, with r²SCAN, the best at each charge that the defect held. A relaxation stops, often at its first step in the second functional, once it is predicted to gain under 4 meV more in the first or 8 meV in the second, and that gain is counted. One that runs out of steps may have up to 50 meV left. The size correction (after Kumagai and Oba) uses a static permittivity of 5.0 to 5.4 by axis.", "The remaining notes are on the crystal's structure and ground state.", "The gap in r²SCAN is typically 20 to 30% too narrow, by our tests."], "caution": "Some of these results are doubtful; see the notes after them.", "values": {"host_band_gap_eV": 7.84, "stable_charges": [1, 0, -1, -2], "further_charges_may_be_stable": true, "transition_levels": [{"charges": "+1/0", "above_valence_band_eV": 1.35, "below_conduction_band_eV": 6.5}, {"charges": "0/-1", "above_valence_band_eV": 2.67, "below_conduction_band_eV": 5.17}, {"charges": "-1/-2", "above_valence_band_eV": 4.59, "below_conduction_band_eV": 3.25}], "formation_energy_with_fermi_level_at_valence_band_top_eV": {"+1": 0.9, "0": 2.25, "-1": 4.92, "-2": 9.51, "-3": 18.16}, "formation_energy_with_fermi_level_in_mid_gap_eV": 1.0, "growth_for_these_energies": {"favours_the_defect": "most", "chemical_potentials_from_elements_at_0_K_eV": {"Mn": -4.2, "Si": -7.04}, "in_equilibrium_with": ["O₂ gas at 1000 K and 1 bar", "solid SiP₂O₇ from the Materials Project", "solid MnPO₄ (structure by analogy)"]}, "unpaired_electrons": {"+1": 2, "0": 3, "-1": 4, "-2": 5}, "capture_of_a_carrier": {"charge_before": -2, "captures": "hole", "zero_phonon_line_eV": 4.59, "relaxation_energy_eV": 1.38, "mean_phonon_energy_meV": 91, "huang_rhys_factor": 15.1, "classical_barrier_to_nonradiative_capture_eV": 1.87, "emission_peak_if_radiative_eV": 3.21, "emission_width_at_300_K_eV": 0.86}}, "structure": {"cell": {"a": 7.868, "c": 24.196}, "sites": [["Si", "3a", 0, 0, 0], ["Si", "6c", 0, 0, 0.1799], ["Si", "6c", 0, 0, 0.4342], ["P", "18f", 0.0191, 0.2856, 0.9075], ["O", "3b", 0, 0, 0.5], ["O", "18f", 0.0206, 0.8188, 0.4101], ["O", "18f", 0.0647, 0.2092, 0.9593], ["O", "18f", 0.0804, 0.8742, 0.7783], ["O", "18f", 0.0828, 0.87, 0.1374]], "relaxed_in": "r²SCAN", "starting_structure": "a calculated one from the Materials Project"}, "ground_state": {"method": "r²SCAN", "program": "our DFT code", "energy_above_hull_meV_per_atom": 0, "magnetic_order": "none"}, "notes_on_the_results": {"notes": ["Aligned by the mean electrostatic potential, HSE06's valence-band top lies 0.90 eV below r²SCAN's, and its conduction-band bottom 0.26 eV above r²SCAN's, whose gap is 6.69 eV with the supercell's settings. Unless it is said below, a deep level stays put while those edges move, so its depth changes by that edge's shift.", "The formation energies and levels are from single points in our DFT code with r²SCAN, at the same k-point, on the structures that VASP relaxed: the perfect cell's and the defect's at charges of +3, +1, 0, −1, −2 and −3. The elements' energies are our DFT code's too, as the chemical potentials are. The structures, the spins, the orbitals that decide which states count and the relaxation that follows a capture are VASP's. So are r²SCAN's own gap and band edges above, and the energy by which the perfect crystal traps a carrier, which therefore compares only roughly with the energies here.", "At a charge of +1, with two unpaired electrons and 88% of the atoms' spin on one Mn, it has 4 O at 1.68 to 1.71 Å, where Si had 4 O at 1.59 to 1.62 Å. At a charge of 0, with three unpaired electrons and 93% of the atoms' spin on one Mn, it has 4 O at 1.74 to 1.78 Å, where Si had 4 O at 1.59 to 1.62 Å. At a charge of −1, with four unpaired electrons and 94% of the atoms' spin on one Mn, it has 4 O at 1.81 to 1.87 Å, where Si had 4 O at 1.59 to 1.62 Å. At a charge of −2, with five unpaired electrons and 96% of the atoms' spin on one Mn, it has 4 O at 1.93 to 1.98 Å, where Si had 4 O at 1.59 to 1.62 Å.", "At a charge of −2 the defect can capture a hole from the valence-band top, which frees 4.59 eV. The atoms then move, by 3.4 amu^½ Å in mass-weighted distance, and give 1.38 eV to phonons, so the emission peaks at 3.21 eV. Of that relaxation, 0.39 eV is the correction for the cell's size, mostly for the ions' polarisation beyond it. The motion and its forces are only those within the cell. By the forces that set off that motion, the phonons' mean energy is 91 meV, and so the Huang–Rhys factor is 15. That makes the band 0.83 eV wide at half its height in the cold, and 0.86 eV at 300 K. The two states' parabolas cross 1.9 eV up, which is the classical barrier to capture without light. Any error in HSE06's gap passes into these energies. Stiff modes rule the phonons' mean energy, so the Huang–Rhys factor is a lower bound. This isn't the light of a transition within Mn's own d or f shells, which wasn't calculated. The hole is taken from its band's edge, though by this method it first traps itself in this crystal, by 0.84 eV, which would lower the zero-phonon line by as much. In our tests in GaN, this method's emission peaks were 0.15 to 0.9 eV too low.", "At a charge of −3 at least one starting structure didn't settle, or rearranged the whole cell, and is left out. It didn't settle on every site, so a lower one may have been missed. Where Mn has a partly filled d or f shell, its levels are less sure, since r²SCAN misplaces such a shell. At a charge of +3 a state with four unpaired electrons lay lowest in PBEsol, but had some of its charge in a band. So the one that was kept, with no unpaired electrons, may be an excited state, and that charge more stable than it seems.", "With the Fermi level at the valence-band top, the formation energy is 2.16 eV at a charge of +3. By these runs that charge is never stable, and in a larger cell the defect may not keep it.", "O₂ is taken as no richer than at 1000 K and 1 bar, and all else is at 0 K. With the Fermi level less than 3.09 eV below the conduction-band bottom its energy is below zero, so it would form until it had pushed the Fermi level back.", "The size correction reaches 2.9 eV, so the energy at a charge of −3 is less sure. Only the nearest neighbours are listed, so longer bonds may be left out. HSE06 often makes so wide a gap too narrow, by a few tenths of an eV or, in the widest, by over 2 eV, so levels may lie further from one edge or both than is given, and one just inside the true gap may be missed. The edges' error also passes into the formation energies of charged states, and of those with a shallow or localised carrier."]}, "run_times": {"this_property": ["Our DFT code, r²SCAN single point (36 atoms, 25 k-points): 10 s on 4 vCPUs (AMD EPYC).", "Our DFT code, HSE06 single point with band energies (36 atoms, 16 k-points, bands at 1 k-point): 66 s on 16 vCPUs (AMD EPYC).", "Our DFT code, r²SCAN single point with band energies (36 atoms, 4×4×4 k-mesh, bands at 4 k-points): 8 s on 16 vCPUs (AMD EPYC).", "Our DFT code, r²SCAN DFPT Γ-point phonons, permittivity and Born charges with their ground state (36 atoms, 25 k-points, further k-points of its own for the field's response): 82 s on 16 vCPUs (AMD EPYC).", "pydefect, finite-size charge corrections, 45 runs: 2 to 4 s each on 4 vCPUs (AMD EPYC), summing to 2.1 min.", "Our DFT code, r²SCAN single point, 7 runs (108 atoms, 1 k-point): from 30 s to 1.8 min (spin-polarised, charged cell) on 4 vCPUs (Intel Xeon), summing to 9.6 min.", "Its runs, timed or not, include those on the perfect crystal, and any on an element, but not those behind its hull of competing phases."]}}